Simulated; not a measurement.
{"step": "Al(C2H5)Br* → Al(C2H5)* + Br*", "face": "Al₃Sc(111)", "about": "Part of a network of reactions for the thermal atomic layer deposition of Al3Sc on itself. The slab was cut from the crystal at rev-vdW-DF2's lattice (a = 4.094 Å), and is 7.3 Å thick, with its lowest 50% of atoms held and Al and Sc outermost. In rev-vdW-DF2 it had the lowest surface energy of 9 endings of 5 low-index faces that aren't polar, each in its smallest cell, at chemical potentials midway between those of the film's equilibria with its two neighbouring solids. In rev-vdW-DF2's tests of this slab with Cl, CO and an adatom, a finer k-mesh than the energies' moved an energy of adsorption by up to 0.03 eV (2.3%), a wider cell (where the site was the same) by 0.04 eV (2.8%), and more held layers by 0.11 eV (7.6%), where the percentages are of those energies' mean size.", "method": "Plane-wave PAW DFT in our DFT code. rev-vdW-DF2 made the structures and vibrations, from starts that learned potentials proposed, and r²SCAN+rVV10, optB88-vdW and RPBE are single points on those structures. optB88-vdW is close kin to rev-vdW-DF2, so their agreement shows little, and RPBE has no dispersion, so it binds large fragments too weakly. A star marks what is adsorbed. Each fragment is alone in its cell on a clean face, where a film that grows is crowded and rough. Energies are electronic, with no zero-point energy unless they say so. The slab is Al48Sc16, with its lowest 32 atoms held, in a cell of 1.16 nm² by 25 Å, with a dipole correction. Its k-mesh is 2×2 shifted for structures and 3×3 shifted for energies, which are extrapolated from a Gaussian smearing of 0.2 eV. Each energy had a search for lower electronic states. rev-vdW-DF2's also tested for a magnet, and the other methods have spin only where it found one. Wavenumbers are with the slab held still, so by the reduced mass the stretch of a bond to one of its atoms is too low, by up to about half where that atom is much the lighter. Reactants and products are each at their lowest found, and apart, from runs that aren't among those timed here. Atoms count as bonded within 1.22 times the sum of their covalent radii plus 0.1 Å, and hollows of different stacking aren't told apart.", "search": "The learned potential PET-MAD began 18 scans and 40 guesses with the bonds half made, and refined the lowest, which it also tried at 24 other places. Another learned potential climbed from 32 copies of the lowest tops. DFT tried 4 of the lowest paths, and a lower one may exist. Moves between sites and conformers are taken to be faster than the step. One calculator jumped between all these structures, which is the likely cause of any warning on its trajectory's energy.", "known_errors": ["Against 15 barriers of small molecules on Ru, Rh, Ir and NiAl, derived from measurements (three are those of functionals that match molecular beams, one of them RPBE), the mean absolute error was 0.41 eV (46% of the mean size) in rev-vdW-DF2, 0.50 (55%) in r²SCAN+rVV10, 0.35 (39%) in optB88-vdW and 0.16 (18%) in RPBE. On average rev-vdW-DF2 put the 7 from the gas 0.56 eV (77%) too low, the 5 splittings on the surface 0.29 eV (31%) too low and the 3 recombinations 0.28 eV (22%) too high. In rev-vdW-DF2, 29 differences between them of over 0.2 eV (0.87 on average) were 58% off, and 86% had the right sign. So rev-vdW-DF2 missed our pass mark (0.2 eV and 25%, with differences under 50% off and 85% right in sign). RPBE met it. Trends between faces are barely tested. No measured case had a halogen, a precursor or a large ligand, or was on Mo or a silicide.", "In all 26 whole reactions that were checked against tabulated enthalpies (of metal halides, carbonyls and RuO₄), all four methods put the way from the gaseous precursor to the film too far uphill, by a mean 1.6 to 1.9 eV a molecule (47% to 57% of the mean size). Their spread doesn't show this error, and how it's shared among the steps is unknown.", "A random 162 steps were searched again on PET-MAD alone, about three times as hard and from another seed. In rev-vdW-DF2 its top was over 0.1 eV lower (about 14% of a typical barrier) in 24, and that much higher in 11. Only 10 of the lower ones were converged saddles that lead to the products, and those were at most 0.5 eV lower.", "As a test of the program alone, VASP made r²SCAN+rVV10 single points on the same structures for 1099 steps of smaller fragments without spin. Its barriers differed from our DFT code's by a mean 0.004 eV (0.6% of their mean size), and by at most 0.03."], "outcome": "The top is a saddle that was converged on DFT's forces, with a negative curvature along its mode. DFT relaxations from its two sides gave the structures before and after it. Those could stop at 0.05 eV/Å, so either may be a shelf and no true minimum.", "top_above_the_reactants_eV": {"rev-vdW-DF2": 0.11, "r²SCAN+rVV10": 0.09, "optB88-vdW": 0.11, "RPBE": 0.09, "range": "0.02 eV, of values near zero (0.02 eV without RPBE)"}, "reaction_energy_eV": {"rev-vdW-DF2": -0.05, "r²SCAN+rVV10": -0.1, "optB88-vdW": -0.03, "RPBE": -0.02, "range": "0.08 eV, of values near zero (0.07 eV without RPBE)", "signs": "too near zero to tell"}, "rates": {"about": "By transition-state theory, at kT/h over the highest in free energy of the top and the two sides, with no tunnelling, diffusion or count of equivalent paths. Where two fragments meet, a constant is per site, and is to be multiplied by both coverages. The adsorbate's atoms vibrate harmonically on a rigid slab, with imaginary modes and those under 50 cm⁻¹ raised to that, which understates the entropy of what is loosely bound.", "°C": [200, 300, 400], "forward": {"rev-vdW-DF2_zero_point_change_to_the_top_eV": -0.01, "rev-vdW-DF2_prefactor_over_the_top_at_300_°C_per_s": "3.0e+12", "log10_rate_constant_per_s": {"rev-vdW-DF2": [11.4, 11.6, 11.7], "r²SCAN+rVV10": [11.6, 11.8, 11.9], "optB88-vdW": [11.4, 11.6, 11.8], "RPBE": [11.6, 11.8, 11.9], "range": [0.2, 0.2, 0.2], "range_without_RPBE": [0.2, 0.2, 0.2]}}, "backward": {"rev-vdW-DF2_zero_point_change_to_the_top_eV": -0.01, "rev-vdW-DF2_prefactor_over_the_top_at_300_°C_per_s": "2.7e+12", "log10_rate_constant_per_s": {"rev-vdW-DF2": [10.8, 11.1, 11.3], "r²SCAN+rVV10": [10.5, 10.8, 11.1], "optB88-vdW": [11.0, 11.3, 11.5], "RPBE": [11.4, 11.6, 11.7], "range": [0.9, 0.8, 0.6], "range_without_RPBE": [0.5, 0.5, 0.4]}}}, "in_rev-vdW-DF2": {"apart": {"Al(C2H5)Br*": "Al to 2 Al and 1 Sc; Br to 1 Sc", "Al(C2H5)*": "Al to 3 Al", "Br*": "Br to 2 Al and 1 Sc"}, "along_the_path": {"before": {"eV_against_the_top_on_the_structures_mesh": -0.16, "parting_Al1–Br2_Å": 2.47, "bonded": "Al to 2 Al and 1 Sc; Br to 1 Sc"}, "top": {"eV_against_the_top_on_the_structures_mesh": 0.0, "parting_Al1–Br2_Å": 3.3, "bonded": "Al to 3 Al; Br to 1 Sc"}, "after": {"eV_against_the_top_on_the_structures_mesh": -0.15, "parting_Al1–Br2_Å": 4.38, "bonded": "Al to 3 Al; Br to 2 Al and 1 Sc"}}, "at_the_top": {"bonds_to_the_slab_Å": {"Al1–Al(s)": [2.59, 2.6, 2.75], "Br2–Sc(s)": [2.54]}, "own_bonds_Å": {"Al1–C3": 1.98, "C3–H4": 1.1, "C3–H5": 1.1, "C3–C6": 1.53, "C6–H7": 1.1, "C6–H8": 1.1, "C6–H9": 1.1}, "bader_charge_e": -0.38, "bader_charges_e": {"Al1": 0.93, "Br2": -0.65, "C3": -0.66, "H4": 0.0, "H5": 0.0, "C6": 0.04, "H7": -0.02, "H8": -0.02, "H9": -0.0}, "work_function_eV": {"clean": 4.43, "with_it": 4.62}, "d_band_centre_of_the_bonded_atoms_when_clean_eV": 1.95, "largest_move_of_a_slab_atom_Å": 0.32, "wavenumbers_cm-1": "27i 19 29 57 69 80 152 158 175 218 263 585 589 893 927 983 1145 1204 1364 1390 1440 1448 2923 2930 2966 2979 2988", "structure_Å": "Al1 0.00 0.00 1.79; Br2 -2.84 -1.42 2.65; C3 0.34 0.22 3.72; H4 -0.48 0.83 4.12; H5 0.24 -0.78 4.18; C6 1.71 0.84 4.05; H7 1.81 1.85 3.62; H8 2.54 0.23 3.65; H9 1.86 0.93 5.14; Al(s) 0.28 -1.70 -0.16; Al(s) -1.31 1.05 -0.19; Al(s) 1.77 0.99 -0.08; Sc(s) -2.61 -1.53 0.12"}}, "run_times": ["a search for a fragment's poses with the learned potential PET-MAD (73 atoms): 374 s on 16 vCPUs (AMD EPYC).", "a search for a step's saddles with the learned potential PET-MAD (73 atoms): 1,143 s on 16 vCPUs (Intel Xeon).", "rev-vdW-DF2 search for a saddle and its ends in our DFT code, with the learned potential PET-MAD choosing the steps, 2 runs (73 atoms): 181 to 726 s each on 16 vCPUs (AMD EPYC, Intel Xeon).", "rev-vdW-DF2 relaxation of a slab in our DFT code (64 atoms): 17 s on 16 vCPUs (AMD EPYC).", "rev-vdW-DF2 single point on a slab in our DFT code, with a search for lower electronic states, 3 runs (64 to 73 atoms): 14 to 230 s each on 16 vCPUs (AMD EPYC, Intel Xeon).", "r²SCAN+rVV10 single point on a slab in our DFT code, with a search for lower electronic states, 2 runs (64 to 73 atoms): 59 to 100 s each on 16 vCPUs (AMD EPYC).", "optB88-vdW single point on a slab in our DFT code, with a search for lower electronic states, 2 runs (64 to 73 atoms): 23 to 30 s each on 16 vCPUs (AMD EPYC).", "RPBE single point on a slab in our DFT code, with a search for lower electronic states, 2 runs (64 to 73 atoms): 12 to 42 s each on 16 vCPUs (AMD EPYC, Intel Xeon).", "searches for saddles and their ends with a learned potential, and not DFT (73 atoms): 26 s on one shared H100.", "rev-vdW-DF2 force constants of an adsorbate by finite differences in our DFT code, 2 runs (73 atoms): 229 to 368 s each on 16 vCPUs (AMD EPYC, Intel Xeon)."]}